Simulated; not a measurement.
{"formula": "V4GeC2As", "space_group": "P-6m2", "property": "surface energy and work function", "of": {"face": "(0 0 0 1)", "terminations": ["As, with V at 1.80 Å beneath it as cut", "V, with C at 1.06 Å, V at 2.10 Å and Ge at 4.03 Å beneath it as cut"]}, "method": {"name": "r²SCAN on a slab", "program": "dft", "known_error": "In our r²SCAN tests, work functions were 0.2 eV too low on average and up to 0.7 (37 faces of 16 crystals), and five elements' mean surface energies within 21% of measurement; compounds' are untested."}, "notes": ["The surface stress is rough: in our test on one face of a metal, it went from 0.8 to 1.9 N/m with the mesh and the thickness.", "The cut breaks 37.1 V–As (2.52 Å) bonds per nm², for the two new faces together.", "The slab's two sides differ, so its energy and stress are their means, and any pair of numbers is in the order of the terminations.", "The slab is bare and stoichiometric. A learned potential (PET-OMat) chose its cut and starting positions, from which r²SCAN relaxed it, with its middle held. A reconstruction may have been missed, and no other thickness was tried."], "values": {"mean_surface_energy_J_per_m2": 1.97, "work_function_eV": [5.42, 4.66], "mean_tensile_surface_stress_averaged_over_directions_N_per_m": 4.9, "outer_atoms_move_out_from_slab_middle_A": [{"As": 0.12}, {"V": -0.08}]}, "structure": {"cell": {"a": 3.054, "c": 11.658}, "sites": [["V", "2g", 0, 0, 0.3454], ["V", "2h", "1/3", "2/3", 0.1656], ["Ge", "1a", 0, 0, 0], ["C", "2i", "2/3", "1/3", 0.2541], ["As", "1d", "1/3", "2/3", 0.5]], "relaxed_in": "r²SCAN", "starting_structure": "a calculated one from the Open Quantum Materials Database", "slab": {"atoms": 8, "thickness_A": 11.7, "surface_cell": {"a": 3.05, "b": 3.05, "gamma": 120.0}}}, "ground_state": {"method": "r²SCAN", "program": "dft", "energy_above_hull_meV_per_atom": 22, "magnetic_order": "none"}, "notes_on_the_results": {"notes": ["Another cut of this face gives 1.44 J/m²."]}, "run_times": {"this_property": ["The learned potential PET-OMat, first guess at the structure, which DFT may not use (8 atoms): 11 s on 4 vCPUs (AMD EPYC).", "The learned potential PET-OMat, screening and relaxations of candidate slabs, 3 runs (at most 112 atoms): from 61 s (1 face) to 3.1 min (13 faces) on 16 vCPUs, summing to 5.3 min.", "r²SCAN relaxation in a fixed cell (8 atoms, 144 k-points, cell with vacuum, 4 steps): 14 s on 4 vCPUs (Intel Xeon).", "r²SCAN relaxation in a fixed cell, 3 runs (cell with vacuum): from 27 s (16 atoms, 84 k-points, 4 steps) to 1.9 min (32 atoms, 36 k-points, 6 steps) on 16 vCPUs, summing to 2.9 min.", "r²SCAN single point, 4 runs (8 atoms): from 19 s (324 k-points, cell with vacuum) to 2.3 min (2,340 k-points) on 4 vCPUs (Intel Xeon), summing to 4.8 min.", "r²SCAN single point, 4 runs: from 22 s to 1.8 min (both of those: 32 atoms, 90 k-points, cell with vacuum) on 16 vCPUs, summing to 3.2 min.", "Together these used 3.4 vCPU-hours.", "These runs were for 4 cuts of its faces together."]}}